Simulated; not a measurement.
{"formula": "Ca3Ag2Au9", "space_group": "Immm", "property": "Bader charges", "method": {"name": "r²SCAN, with Bader's analysis of the density", "program": "our DFT code", "known_error": "In our tests on over 100 crystals, our DFT code's and VASP's mean charges of an element differed by 0.01 e in the median, and by about 0.3 e at most, in perchlorates, where our DFT code's match a calculation with all the electrons."}, "notes": ["Sites are numbered by element in the order of the structure's list, and are given only where an element's atoms differ by 0.05 e or more.", "A Bader charge is not an oxidation state: in a salt it's usually smaller, and in an alloy it also counts how the atoms share the space.", "Our own script averages the atoms' charges, and gives any maximum of the density on a bond between two like atoms of a non-metal or metalloid to those atoms.", "Electrons between the atoms, as in an electride, count as an atom's unless the density has a maximum there.", "The values leave out spin–orbit coupling."], "structure": {"cell": {"a": 4.523, "b": 9.964, "c": 13.141}, "sites": [["Ca", "2a", 0, 0, 0], ["Ca", "4i", 0, 0, 0.2943], ["Ag", "4h", 0, 0.1783, 0.5], ["Au", "2d", 0.5, 0, 0.5], ["Au", "8l", 0, 0.2807, 0.1279], ["Au", "8l", 0, 0.3663, 0.337]], "relaxed_in": "r²SCAN", "starting_structure": "a calculated one from the Alexandria database"}, "values": {"mean_charges_e": {"Ca": 1.5, "Ag": 0.07, "Au": -0.52}, "charges_of_unlike_sites_e": {"Au1": -0.39, "Au2": -0.48, "Au3": -0.59}, "mean_basin_volumes_Å3": {"Ca": 14.1, "Ag": 18.3, "Au": 24.1}}, "ground_state": {"method": "r²SCAN", "program": "our DFT code", "energy_above_hull_meV_per_atom": 34, "magnetic_order": "none"}, "run_times": {"this_property": ["Our DFT code, r²SCAN single point with Bader charges (14 atoms, 288 k-points): 12 s on 16 vCPUs (AMD EPYC)."]}}